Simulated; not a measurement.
{"formula": "PtZn2In", "space_group": "P6_3/mmc", "property": "orbital make-up of the electronic states", "method": {"name": "r²SCAN, with Löwdin's projections of the states", "program": "our DFT code", "known_error": "In our tests on 61 crystals, our DFT code and VASP agreed within 0.05 eV on a centre and 1 point on a share nine times in ten, but another choice of orbitals often changes a share by 10 to 60% of itself, and typically moves a centre by 0.1 eV, or by 0.3 for an early metal's d and 0.7 for a metal's p."}, "notes": ["Our DFT code projects the states on free atoms' orbitals, made orthogonal by Löwdin's method, and our own script averages over energy, so counts and shares are approximate.", "A shell's centre is the mean energy of the middle 80% of its filled states, over all its element's atoms, and its marks are the means around their 10% and 90% points. Its count includes its share of the bonds, so a formally empty shell has one too.", "In our tests against measurement (in arXiv:1505.05245 and arXiv:2007.11150), r²SCAN put the d states of Zn and Cd 1.6 to 3.2 eV too high.", "Energies are from the Fermi level, and states are counted down to −12 eV, or −17 for Zn 3d, In 5s and In 5p. A shell may have gaps between its marks, so its centre is a mean and needn't be a level. Weight in a distant band can pull a mark far out, and the centre too.", "Densities of states are of both spins, and are converged to about 5%, except beside narrow peaks and in dips. Those at the Fermi level are averaged over about 0.1 eV, so beside a steep edge they take in its tail.", "The rest of the states lies in shells that aren't named, such as most elements' outer s, or in no orbital, as between the atoms. Most metals' empty p shells aren't projected on, so their neighbours' counts and shares take in part of that weight.", "These states are calculated without spin–orbit coupling, which would split In 5p and Pt 5d."], "structure": {"cell": {"a": 4.524, "c": 7.87}, "sites": [["Pt", "2c", "1/3", "2/3", 0.25], ["Zn", "4f", "1/3", "2/3", 0.5761], ["In", "2b", 0, 0, 0.25]], "relaxed_in": "r²SCAN", "starting_structure": "a calculated one from the Alexandria database"}, "values": {"filled_shells": {"Pt 5d": {"electrons_per_atom": 9.2, "centre_eV": -3.73, "lower_mark_eV": -5.5, "upper_mark_eV": -2.2}, "Zn 3d": {"electrons_per_atom": 10.0, "centre_eV": -7.55, "lower_mark_eV": -7.9, "upper_mark_eV": -7.1}, "In 5s": {"electrons_per_atom": 1.4, "centre_eV": -6.25, "lower_mark_eV": -9.2, "upper_mark_eV": -1.6}, "In 5p": {"electrons_per_atom": 2.7, "centre_eV": -3.85, "lower_mark_eV": -7.9, "upper_mark_eV": -0.6}}, "states_at_the_fermi_level_per_eV_per_atom": 0.23, "mean_states_per_eV_per_atom_in_ranges_from_the_fermi_level": {"−1.5 to 0 eV": 0.34, "−0.3 to 0 eV": 0.25, "0 to 0.3 eV": 0.21, "0 to 1.5 eV": 0.19}, "shares_at_the_fermi_level_percent": {"In 5p": 43, "Pt 5d": 15, "In 5s": 6, "Zn 3d": 1, "the rest": 35}, "states_at_the_fermi_level_per_eV_per_atom_of_its_element": {"Pt 5d": 0.14, "Zn 3d": 0.007, "In 5s": 0.055, "In 5p": 0.39}}, "ground_state": {"method": "r²SCAN", "program": "our DFT code", "energy_above_hull_meV_per_atom": 127, "magnetic_order": "none"}, "notes_on_the_results": {"notes": ["Within 1.5 eV of the Fermi level the density of states, per eV and atom and averaged over about 0.1 eV, is highest (0.45) at −1.00 eV. Within 1.5 eV of the Fermi level it is lowest (0.15) at +1.10 eV."]}, "run_times": {"this_property": ["Our DFT code, r²SCAN single point with density of states (8 atoms, 405 k-points, 2,601-point k-mesh for the density of states): 51 s on 4 vCPUs (Intel Xeon)."]}}